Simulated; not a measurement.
{"formula": "Cu3GaV4O14", "space_group": "P1", "property": "orbital make-up of the electronic states", "method": {"name": "r²SCAN+U (U = 3 eV on Cu and 1 eV on V), with Löwdin's projections of the states", "program": "our DFT code", "known_error": "In our tests on eleven compounds of Cr to Ni, VASP's U, which acts on other orbitals than our DFT code's, gave the d states 1 to 9 points more of the valence edge, in one made the lowest empty state another band's, and moved the d states' centre up by up to 0.4 eV and the anion's p down by up to 0.6 in the five where those were compared, while another choice of orbitals often changes a share by 10 to 60% of itself."}, "notes": ["Our DFT code projects the states on free atoms' orbitals, made orthogonal by Löwdin's method, and our own script averages over energy, so counts and shares are approximate.", "A shell's centre is the mean energy of the middle 80% of its filled states, over all its element's atoms, and its marks are the means around their 10% and 90% points. Its count includes its share of the bonds, so a formally empty shell has one too.", "What a shell has below the lowest energy that is counted, as in the 2s bands of N, O and F, is left out, so its count can be short.", "Energies are from the valence-band top, and states are counted down to −12 eV, or −17 for Ga 4s. A shell may have gaps between its marks, so its centre is a mean and needn't be a level. Weight in a distant band can pull a mark far out, and the centre too.", "The U lowers the filled states of the shell that it acts on and raises the empty ones, so these figures depend on its size.", "The shares of the highest filled and the lowest empty state are means over any states that are degenerate with them. Those within 0.3 eV can differ, since a flatter band nearby can outweigh that state.", "The rest of the states lies in shells that aren't named, such as most elements' outer s, or in no orbital, as between the atoms. Most metals' empty p shells aren't projected on, so their neighbours' counts and shares take in part of that weight.", "The remaining notes are on the crystal's structure and ground state.", "In our tests on ten oxides and oxychlorides of divalent Cu, the gap in r²SCAN with a U missed measured ones by 0.4 eV on average, and was from 1.0 too narrow to 0.4 too wide.", "r²SCAN+U can choose the wrong magnetic order, or give one to a crystal that really has none."], "caution": "The crystal's structure or ground state is in some doubt; see the notes after the results.", "structure": {"cell": {"a": 5.465, "b": 5.602, "c": 10.056, "alpha": 104.86, "beta": 102.89, "gamma": 94.57}, "sites": [["Cu", "1a", 0, 0, 0], ["Cu", "1a", 0.1712, 0.8856, 0.5114], ["Cu", "1a", 0.644, 0.6426, 0.5428], ["Ga", "1a", 0.8045, 0.4989, 0.0418], ["V", "1a", 0.3949, 0.7746, 0.2267], ["V", "1a", 0.3991, 0.7343, 0.8141], ["V", "1a", 0.8585, 0.2508, 0.3097], ["V", "1a", 0.8992, 0.2538, 0.728], ["O", "1a", 0.0532, 0.087, 0.388], ["O", "1a", 0.095, 0.7462, 0.1186], ["O", "1a", 0.2785, 0.9586, 0.9056], ["O", "1a", 0.1888, 0.4516, 0.7735], ["O", "1a", 0.3862, 0.7317, 0.3874], ["O", "1a", 0.4233, 0.7941, 0.6548], ["O", "1a", 0.546, 0.0778, 0.255], ["O", "1a", 0.556, 0.5651, 0.1427], ["O", "1a", 0.6858, 0.7049, 0.9183], ["O", "1a", 0.6772, 0.3694, 0.6318], ["O", "1a", 0.8644, 0.5332, 0.4237], ["O", "1a", 0.8234, 0.2352, 0.8862], ["O", "1a", 0.9332, 0.9668, 0.6293], ["O", "1a", 0.9441, 0.2862, 0.159]], "relaxed_in": "r²SCAN+U (U = 3 eV on Cu and 1 eV on V)", "starting_structure": "a guess, made by putting other elements into another crystal's structure, and relaxing or resizing it with learned potentials"}, "values": {"filled_shells": {"Cu 3d": {"electrons_per_atom": 9.3, "centre_eV": -3.77, "lower_mark_eV": -6.5, "upper_mark_eV": -1.2}, "Ga 4s": {"electrons_per_atom": 0.4, "centre_eV": -8.09, "lower_mark_eV": -8.2, "upper_mark_eV": -6.3}, "Ga 4p": {"electrons_per_atom": 0.7, "centre_eV": -6.07, "lower_mark_eV": -6.7, "upper_mark_eV": -4.0}, "V 3d": {"electrons_per_atom": 2.9, "centre_eV": -5.22, "lower_mark_eV": -6.7, "upper_mark_eV": -2.9}, "O 2p": {"electrons_per_atom": 4.9, "centre_eV": -4.48, "lower_mark_eV": -6.6, "upper_mark_eV": -2.5}}, "shares_within_0.3_eV_of_the_valence_band_top_percent": {"Cu 3d": 64, "V 3d": 18, "O 2p": 14, "the rest": 4}, "shares_within_0.3_eV_of_the_conduction_band_bottom_percent": {"Cu 3d": 58, "V 3d": 22, "O 2p": 14, "the rest": 6}, "shares_of_the_highest_filled_state_percent": {"Cu 3d": 66, "O 2p": 17, "V 3d": 13, "the rest": 4}, "shares_of_the_lowest_empty_state_percent": {"Cu 3d": 42, "V 3d": 40, "O 2p": 14, "the rest": 4}, "other_spins_edge_below_the_valence_band_top_eV": 0.68, "other_spins_edge_above_the_conduction_band_bottom_eV": 0.88, "top_and_bottom_have_opposite_spins": false}, "ground_state": {"method": "r²SCAN+U", "program": "our DFT code", "energy_above_hull_meV_per_atom": 8, "magnetic_order": "ferromagnetic", "kind_of_order_is_decided_in_this_method": false}, "notes_on_the_results": {"notes": ["The remaining notes are on the crystal's structure and ground state.", "The crystal's relaxation moved far from the starting structure.", "The magnetic order is undecided, since the lowest states are too close to rank with confidence.", "The gap depends on the order: in r²SCAN+U and on the same k-points, another state, with opposed spins and no net moment, has a gap that is 0.19 eV wider.", "The electrons with a U may settle in several states, and this is the lowest that a search found in this cell."]}, "run_times": {"this_property": ["Our DFT code, r²SCAN+U single point with density of states (22 atoms, 108 k-points, 726-point k-mesh for the density of states, spin-polarised): 5.0 min on 16 vCPUs (AMD EPYC)."]}}